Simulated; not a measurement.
{"formula": "C28H28MnN6O12", "space_group": "P-1", "property": "orbital make-up of the electronic states", "method": {"name": "r²SCAN+rVV10, with Löwdin's projections of the states", "program": "our DFT code", "known_error": "In our tests on 61 crystals, our DFT code and VASP agreed within 0.05 eV on a centre and 1 point on a share nine times in ten, but another choice of orbitals often changes a share by 10 to 60% of itself, and typically moves a centre by 0.1 eV, or by 0.3 for an early metal's d and 0.7 for a metal's p."}, "notes": ["Our DFT code projects the states on free atoms' orbitals, made orthogonal by Löwdin's method, and our own script averages over energy, so counts and shares are approximate.", "The remaining notes are on the crystal's structure and ground state.", "Without a U, the gap in r²SCAN+rVV10 of a compound with moments on an open d shell can be several times too narrow.", "r²SCAN+rVV10 can choose the wrong magnetic order, or give one to a crystal that really has none."], "caution": "The crystal's structure or ground state is in some doubt; see the notes after the results.", "values": {"filled_shells": null, "shares_of_the_band_edges_percent": null}, "structure": {"cell": {"a": 8.406, "b": 8.74, "c": 10.594, "alpha": 95.56, "beta": 100.39, "gamma": 113.05}, "sites": [["N", "2i", 0.0337, 0.2545, 0.5895], ["N", "2i", 0.1385, 0.7367, 0.5879], ["N", "2i", 0.2273, 0.9715, 0.1214], ["H", "2i", 0.0234, 0.4048, 0.8398], ["H", "2i", 0.0443, 0.1512, 0.4021], ["H", "2i", 0.143, 0.2457, 0.6499], ["H", "2i", 0.1921, 0.7479, 0.6879], ["H", "2i", 0.1822, 0.4542, 0.1503], ["H", "2i", 0.2343, 0.238, 0.8927], ["H", "2i", 0.2454, 0.101, 0.3009], ["H", "2i", 0.301, 0.3048, 0.0426], ["H", "2i", 0.3788, 0.5794, 0.5686], ["H", "2i", 0.3781, 0.4473, 0.3476], ["H", "2i", 0.4205, 0.653, 0.8448], ["H", "2i", 0.4408, 0.4825, 0.8154], ["H", "2i", 0.4683, 0.7576, 0.0561], ["H", "2i", 0.4843, 0.0355, 0.419], ["Mn", "1a", 0, 0, 0], ["C", "2i", 0.0128, 0.7858, 0.5401], ["C", "2i", 0.0647, 0.6635, 0.3707], ["C", "2i", 0.0633, 0.591, 0.2477], ["C", "2i", 0.1765, 0.659, 0.4847], ["C", "2i", 0.1787, 0.5136, 0.2437], ["C", "2i", 0.215, 0.8346, 0.9083], ["C", "2i", 0.2915, 0.8801, 0.0538], ["C", "2i", 0.2912, 0.5097, 0.3575], ["C", "2i", 0.2931, 0.5829, 0.4803], ["C", "2i", 0.2977, 0.0252, 0.2493], ["C", "2i", 0.3669, 0.1629, 0.6815], ["C", "2i", 0.4228, 0.8343, 0.1134], ["C", "2i", 0.4316, 0.9873, 0.3156], ["C", "2i", 0.4935, 0.8871, 0.2475], ["O", "2i", 0.0949, 0.8805, 0.8623], ["O", "2i", 0.1911, 0.2484, 0.9719], ["O", "2i", 0.2777, 0.757, 0.8402], ["O", "2i", 0.3105, 0.1156, 0.562], ["O", "2i", 0.3147, 0.2535, 0.7522], ["O", "2i", 0.5069, 0.6052, 0.8385]], "relaxed_in": "r²SCAN+rVV10", "starting_structure": "a measured one from the Crystallography Open Database"}, "ground_state": {"method": "r²SCAN+rVV10", "program": "our DFT code", "energy_above_hull_meV_per_atom": 161, "magnetic_order": "ferromagnetic", "kind_of_order_is_decided_in_this_method": false}, "notes_on_the_results": {"notes": ["A run for this analysis departs from the ground state's: a moment differs by 4.00 μB. So one of the two isn't converged, or they are in different states. For that reason its figures, which follow, don't count as the crystal's values. Filled states per atom, of the shells that this analysis covers, with their centre, and in brackets their mean energies around the 10% and the 90% mark: N 2p, 3.0 electrons at −6.60 eV (−9.59 to −3.37); H 1s, 0.5 electrons at −7.88 eV (−10.20 to −5.12); Mn 3d, 5.4 electrons at −1.28 eV (−4.50 to −0.06); C 2p, 2.4 electrons at −6.37 eV (−9.58 to −2.69); O 2p, 4.8 electrons at −5.28 eV (−9.35 to −2.77). Energies are from the valence-band top, and states are counted down to −12 eV. A shell may have gaps between its marks, and a little weight in a distant band can pull either one far out.", "A run for this analysis departs from the ground state's: a moment differs by 4.00 μB. So one of the two isn't converged, or they are in different states. For that reason its figures, which follow, don't count as the crystal's values. States within 0.3 eV of the valence-band top: 82% Mn 3d, 11% C 2p, 5% O 2p and 1% N 2p. The highest filled state itself is 82% Mn 3d, 11% C 2p, 5% O 2p and 1% N 2p. States within 0.3 eV of the conduction-band bottom: 57% C 2p, 19% N 2p, 15% O 2p, 5% Mn 3d and 3% in other orbitals. The lowest empty state itself is 60% C 2p, 18% N 2p, 17% O 2p, 1% H 1s and 4% in other orbitals. The analysis covers only N 2p, H 1s, Mn 3d, C 2p and O 2p, so any other shell, such as the s of Mn, counts among the other orbitals, however large its part. The other spin's edge lies 1.73 eV below the top and 0.05 eV above the bottom. The top and the bottom have opposite spins.", "The remaining notes are on the crystal's structure and ground state.", "Its volume ends 7% smaller than in the measured structure from which it began. The calculation leaves out thermal and zero-point expansion.", "The magnetic order is undecided, since the lowest states are too close to rank with confidence. The spins lie 8.4 Å or more apart and hardly couple, so they would be paramagnetic at all but the lowest temperatures."]}, "run_times": {"this_property": ["Our DFT code, r²SCAN+rVV10 single point with density of states, 2 runs (75 atoms, 336-point k-mesh for the density of states, spin-polarised): 15 min (48 k-points) and 16 min (100 k-points) on 16 vCPUs (AMD EPYC)."]}}